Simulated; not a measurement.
{"property": "core-level binding energies and their shifts (XPS)", "molecule": "AlEt2Cl", "molecule_name": "chlorodiethylaluminium", "structure_from": "One conformer of a single free molecule, which r²SCAN+rVV10 in our DFT code relaxed from the learned potential OrbMol's. Some such vapours are largely dimers, and some of these compounds may never have been made.", "series": ["Core levels of compounds of Al, as free molecules, changing the ligands"], "definition": "A binding energy is the energy that takes one electron out of that atom's core shell, with the other electrons relaxed and the nuclei held, as in the main line of an X-ray photoelectron spectrum (XPS). It counts from the vacuum level. A shift is this line less the other, so that a positive one is a higher binding energy. Its initial-state part is the change in the depth of the shell's Kohn–Sham level without a hole, and its final-state part is the rest, which is negative where the hole is better screened. Satellites, multiplets and vibrations are left out.", "method": "Plane-wave PAW DFT in VASP 6.6.1, in r²SCAN, HSE06, RPBE and PBEsol, all on that one structure, with a cutoff of 450 eV, real-space projectors, Gaussian smearing of 0.05 eV and a cube 17 Å wide, with the Coulomb kernel cut off. The PAW files are Al_GW, C, H and Cl_GW. Each energy is the difference of two self-consistent total energies, with and without the hole (ΔSCF). The hole is spherical and has no spin, and the rest of the core is frozen. The runs have no spin. The electron leaves the molecule. With a hole the bands' fillings are held, with few or no empty bands, so VASP's warnings of too few bands and of their order are expected. The energy is minimised until a step gains under 3 meV, or for at most 40 steps (twice, if those still gain over 30), in PBEsol from the ground state's orbitals, and then in each other functional from the last one's. That aims at the state which grows out of the ground state, though where the hole pulls an empty level down, electrons can drift into it. Charges are Bader's, from critic2, and count the hole's own. They're only a rough guide to a shift, since a hole makes its atom's basin swell, and the border between two atoms of one element moves easily.", "scale": "The calculation gives only differences, so each functional is made to match one measured line of each element, which no shift depends on: Al 2p3/2 at 72.7 eV from the Fermi level in aluminium (as given by Preobrajenski et al., 2021), with HSE06 made to match r²SCAN on AlCl3 gas instead; C 1s at 290.84 eV in CH4 gas (as given by Wang and Chong, 2025); Cl 2p3/2 at 207.39 eV in HCl gas (as given by Beach, 1985). ", "known_errors": "Our lab check was on free molecules. r²SCAN missed 90 measured shifts between two gases or two atoms of one by 0.14 eV on average, or 7% of their mean size (HSE06 by 0.16 eV, RPBE by 0.21 eV and PBEsol by 0.17 eV), and by 0.8 at most, and had the right sign in 86 of the 86 of 0.2 eV or more. That met our own marks. It didn't cover all of this molecule's elements. The scale of Al is set in a metallic crystal, and carries over to other materials less well. On such scales r²SCAN's binding energies of gases were off from measurements by -0.1 to +0.1 eV for Sn, -1.2 to -0.3 eV for Ti, -1.1 to -0.3 eV for Cr, +0.3 to +0.4 eV for Fe and +0.2 to +0.9 eV for Co (at most 0.3%), and no other element was tested. A distance between such a line and another element's has that error too, and shifts between like compounds should be surer. On the molecules by which we chose the PAW files, r²SCAN's shifts differed on average from those of all-electron PySCF, whose whole core relaxes, by 0.15 eV for Al (6%; 6 molecules; 0.09 eV in the final-state part alone), 0.05 eV for C (1%; 10 molecules; 0.03 eV in the final-state part alone) and 0.09 eV for Cl (3%; 7 molecules; 0.03 eV in the final-state part alone). A line also depends on its structure: bonds 0.02 Å shorter moved one molecule's Hf 4f by 0.22 eV.", "lines": [{"line": "Al 2p3/2", "atom": "Al1", "which_is": "Al bonded to 2 C and Cl", "atoms_like_it_with_itself": 1, "bond_lengths_ang": {"C": [1.95, 1.95], "Cl": [2.11]}, "binding_energy_eV": {"r²SCAN": 80.1, "HSE06": 80.09, "RPBE": 79.99, "PBEsol": 80.01}, "shifts": [{"from": "free AlCl3's Al bonded to 3 Cl", "eV": {"r²SCAN": -2.54, "HSE06": -2.54, "RPBE": -2.4, "PBEsol": -2.39}, "initial-state_part_in_r²SCAN_eV": -2.43, "final-state_part_in_r²SCAN_eV": -0.11}], "in_r²SCAN": {"bader_charge_without_and_with_the_hole_e": [2.24, 2.24]}}, {"line": "C 1s", "atom": "C2", "which_is": "C bonded to 3 H and C", "atoms_like_it_with_itself": 2, "bond_lengths_ang": {"H": [1.09, 1.09, 1.09], "C": [1.53]}, "binding_energy_eV": {"r²SCAN": 290.53, "HSE06": 290.54, "RPBE": 290.48, "PBEsol": 290.56}, "shifts": [{"from": "free CH4's C bonded to 4 H", "eV": {"r²SCAN": -0.31, "HSE06": -0.3, "RPBE": -0.36, "PBEsol": -0.28}, "initial-state_part_in_r²SCAN_eV": 0.34, "final-state_part_in_r²SCAN_eV": -0.65}], "in_r²SCAN": {"bader_charge_without_and_with_the_hole_e": [0.07, -1.1], "range_of_the_like_atoms'_initial-state_shifts_from_this_one_eV": [0.0, 0.16]}}, {"line": "C 1s", "atom": "C3", "which_is": "C bonded to 2 H, C and Al", "atoms_like_it_with_itself": 2, "bond_lengths_ang": {"H": [1.1, 1.1], "C": [1.53], "Al": [1.95]}, "binding_energy_eV": {"r²SCAN": 289.79, "HSE06": 289.85, "RPBE": 289.77, "PBEsol": 289.92}, "shifts": [{"from": "free CH4's C bonded to 4 H", "eV": {"r²SCAN": -1.05, "HSE06": -0.99, "RPBE": -1.07, "PBEsol": -0.92}, "initial-state_part_in_r²SCAN_eV": 0.13, "final-state_part_in_r²SCAN_eV": -1.18}], "in_r²SCAN": {"bader_charge_without_and_with_the_hole_e": [-0.7, -1.34]}}, {"line": "Cl 2p3/2", "atom": "Cl4", "which_is": "Cl bonded to Al", "atoms_like_it_with_itself": 1, "bond_lengths_ang": {"Al": [2.11]}, "binding_energy_eV": {"r²SCAN": 205.26, "HSE06": 205.22, "RPBE": 205.17, "PBEsol": 205.26}, "shifts": [{"from": "free HCl's Cl bonded to H", "eV": {"r²SCAN": -2.13, "HSE06": -2.17, "RPBE": -2.22, "PBEsol": -2.13}, "initial-state_part_in_r²SCAN_eV": -1.01, "final-state_part_in_r²SCAN_eV": -1.12}], "in_r²SCAN": {"bader_charge_without_and_with_the_hole_e": [-0.82, 0.02]}}], "agreement_of_the_functionals": {"shifts_whose_sign_they_agree_on": 4, "shifts_whose_sign_they_disagree_on": 0, "their_mean_span": "0.12 eV, or 8% of the shifts' mean size"}, "structure": {"about": "In Å. The atoms with lines are numbered.", "atoms": ["Al1 0.00 0.00 0.00", "C2 1.38 0.61 -2.56", "C3 -0.97 -1.20 1.19", "Cl4 0.44 1.94 0.71", "C -1.25 -2.60 0.61", "H -1.85 -2.54 -0.30", "H -1.80 -3.23 1.32", "H -0.33 -3.12 0.36", "H -0.40 -1.28 2.13", "H -1.90 -0.71 1.48", "C 0.58 -0.46 -1.80", "H 0.80 1.53 -2.67", "H 2.30 0.88 -2.04", "H 1.66 0.28 -3.56", "H 1.16 -1.39 -1.74", "H -0.31 -0.74 -2.37"]}, "run_times": ["the ground state of a molecule in VASP, in PBEsol and then RPBE and then r²SCAN and then HSE06 (16 atoms): 280 s on 16 vCPUs (AMD EPYC).", "a core hole of a molecule in VASP, in PBEsol and then RPBE and then r²SCAN and then HSE06, 4 runs (16 atoms): 143 to 295 s each on 16 vCPUs (AMD EPYC, Intel Xeon)."]}